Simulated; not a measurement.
{"property": "core-level binding energies and their shifts (XPS)", "surface": "Ir(111), with a quarter layer of O in fcc hollows (2×2)", "species": "AlMe2Cl (chlorodimethylaluminium), after a reaction on the surface. It is split into CH3AlCl (bonded to the surface's Ir and O) and CH3 (bonded to the surface's O). Within the adsorbate 1 Al–C bond opened. Within the slab 2 Ir–O bonds opened.", "structure_from": "r²SCAN+rVV10 in our DFT code relaxed it, after a search with a learned potential. That search was for the whole adsorbate and met this product on the way, so other products may lie lower, and the barrier to it wasn't calculated. In that functional it lies at -3.44 eV from the clean slab and the free adsorbate.", "series": ["Core levels of the products of the adsorption of the methylaluminium chlorides on Ir(111), with a quarter layer of O in fcc hollows (2×2), changing the number of Cl", "Core levels of the products of the adsorption of compounds of Al on Ir(111), with a quarter layer of O in fcc hollows (2×2), changing the ligands", "Core levels of the products of the adsorption of AlMe2Cl on metals with adsorbed O, changing the metal, with its usual cover of O"], "slab": "The slab was cut from the bulk crystal, with 4 atomic layers. The lowest 2 are held at the bulk's places. Here its cell has 64 Ir, 4 O, Al, 2 C, 6 H and Cl in all, on 1.02 nm², which makes 0.98 of the added species per nm².", "definition": "A binding energy is the energy that takes one electron out of that atom's core shell, with the other electrons relaxed and the nuclei held, as in the main line of an X-ray photoelectron spectrum (XPS). It counts from the Fermi level. For a shift from a gas, the clean face's work function is added. A shift is this line less the other, so that a positive one is a higher binding energy. Its initial-state part is the change in the depth of the shell's Kohn–Sham level without a hole, and its final-state part is the rest, which is negative where the hole is better screened. Satellites, multiplets and vibrations are left out.", "method": "Plane-wave PAW DFT in VASP 6.6.1, in r²SCAN, RPBE and PBEsol, all on that one structure, with a cutoff of 450 eV, real-space projectors, Gaussian smearing of 0.15 eV, a shifted 3×3 mesh, and the Coulomb kernel cut off across the vacuum. The PAW files are Ir, O, Al_GW, C, H and Cl_GW. Each energy is the difference of two self-consistent total energies, with and without the hole (ΔSCF). The hole is spherical and has no spin, and the rest of the core is frozen. The runs have no spin. The electron goes to the Fermi level. Our own classical correction, for a charge and its mirror image with the calculated dipole, takes out the repulsion of the hole's periodic images. Charges are Bader's, from critic2, and count the hole's own. They're only a rough guide to a shift, since a hole makes its atom's basin swell, and the border between two atoms of one element moves easily. So a species' gain of Bader electrons overstates what the hole draws from the slab, most of all where its atom is bonded to the surface. A bond here is a distance within about 0.4 Å of the sum of two covalent radii. For H that is 0.3 Å, so a line's fragment may be named without an H that bridges to the surface.", "scale": "The calculation gives only differences, so each functional is made to match one measured line of each element, which no shift depends on: Al 2p3/2 at 72.7 eV from the Fermi level in aluminium (as given by Preobrajenski et al., 2021); C 1s at 290.84 eV in CH4 gas (as given by Wang and Chong, 2025); Cl 2p3/2 at 207.39 eV in HCl gas (as given by Beach, 1985); Ir 4f7/2 at 60.8 eV from the Fermi level in iridium (as given by the X-Ray Data Booklet); O 1s at 539.9 eV in H2O gas (as given by Ozaki et al., 2016).", "known_errors": "Our lab check was on faces of metals, clean and with atoms or small molecules. r²SCAN missed 19 measured shifts of the substrate's own top atoms by 0.07 eV on average, or 20% of their mean size (RPBE by 0.06 eV and PBEsol by 0.06 eV), and by 0.1 at most, and had the right sign in 15 of the 15 of 0.2 eV or more. It missed 34 binding energies by 0.20 eV on average, or 0.05% (RPBE by 0.26 eV and PBEsol by 0.27 eV), and by 0.7 at most. In a change of those from one species or surface to another it missed by 0.29 eV, or 23% of the changes' mean size. That met our own marks. It had no case like this one, with such a species on this sort of substrate, so these values' errors may be larger. The scale of Al is set in a metallic crystal, and carries over to other materials less well. On such scales r²SCAN's binding energies of gases were off from measurements by -0.1 to +0.1 eV for Sn, -1.2 to -0.3 eV for Ti, -1.1 to -0.3 eV for Cr, +0.3 to +0.4 eV for Fe and +0.2 to +0.9 eV for Co (at most 0.3%), and no other element was tested. A distance between such a line and another element's has that error too, and shifts between like compounds should be surer. On the molecules by which we chose the PAW files, r²SCAN's shifts differed on average from those of all-electron PySCF, whose whole core relaxes, by 0.15 eV for Al (6%; 6 molecules; 0.09 eV in the final-state part alone), 0.05 eV for C (1%; 10 molecules; 0.03 eV in the final-state part alone), 0.09 eV for Cl (3%; 7 molecules; 0.03 eV in the final-state part alone) and 0.03 eV for O (2%; 8 molecules; 0.05 eV in the final-state part alone). No all-electron calculation has tested the frozen core of Ir. In tests on Al, Cu or Ru, a line moved by 0.02 eV on average and 0.07 at most with the holes twice as far apart, at the same coverage (6 holes, in PBEsol); by 0.01 eV on average and 0.02 at most with a finer k-mesh (6 holes, in PBEsol); by 0.04 eV on average and 0.14 at most with a cutoff of 600 eV and exact projectors (6 holes, in r²SCAN). At the top of a tall species the holes' distance moved one by 0.11 eV. No thicker slab of a metal was tested. No shift of a surface species from a free molecule was checked against measurements, and such a one also has the error of the face's vacuum level. The lines are for this coverage, and include the field of the species in the other cells. In three PBEsol tests outside metals, a quarter of the coverage moved a line by 0.14 to 0.37 eV, or 14 to 27% of the species' change to the vacuum level. A line also depends on its structure: bonds 0.02 Å shorter moved one molecule's Hf 4f by 0.22 eV.", "substrate": {"about": "Its own lines are of a hole in a supercell of 64 atoms of the bulk crystal, at the slab's calculated lattice. The scales' crystals have lattices of their own, so even a pure metal's line can differ a little from the one that sets its scale.", "binding_energy_eV": {"Ir 4f7/2": {"r²SCAN": 60.81, "RPBE": 60.81, "PBEsol": 60.81}}, "clean_face's_work_function_eV": {"r²SCAN": 5.71, "RPBE": 5.47, "PBEsol": 5.73}, "work_function_with_the_species_in_r²SCAN_eV": 5.35}, "lines": [{"line": "Al 2p3/2", "atom": "Al1", "which_is": "Al in CH3AlCl, bonded to Cl and C, and to O and 2 Ir of the surface", "atoms_like_it_with_itself": 1, "bond_lengths_ang": {"Cl": [2.11], "C": [2.17], "surface O": [1.78], "surface Ir": [2.45, 2.62]}, "height_over_the_clean_face's_outermost_heavy_atom_ang": 0.9, "binding_energy_eV": {"r²SCAN": 73.45, "RPBE": 73.45, "PBEsol": 73.35}, "shifts": [{"from": "free AlMe2Cl's Al bonded to 2 C and Cl", "eV": {"r²SCAN": -1.29, "RPBE": -1.41, "PBEsol": -1.28}, "initial-state_part_in_r²SCAN_eV": 1.5, "final-state_part_in_r²SCAN_eV": -2.79}], "in_r²SCAN": {"bader_charge_without_and_with_the_hole_e": [2.33, 2.05], "species'_gain_of_bader_electrons_with_the_hole": 1.13, "correction_for_the_hole's_images_already_included_eV": -0.02}}, {"line": "C 1s", "atom": "C2", "which_is": "C in CH3AlCl, bonded to 3 H and Al, and to Ir of the surface", "atoms_like_it_with_itself": 1, "bond_lengths_ang": {"H": [1.09, 1.09, 1.11], "Al": [2.17], "surface Ir": [2.18]}, "height_over_the_clean_face's_outermost_heavy_atom_ang": 1.1, "binding_energy_eV": {"r²SCAN": 283.53, "RPBE": 283.64, "PBEsol": 283.66}, "shifts": [{"from": "free AlMe2Cl's C bonded to 3 H and Al", "eV": {"r²SCAN": -0.67, "RPBE": -0.78, "PBEsol": -0.6}, "initial-state_part_in_r²SCAN_eV": 2.17, "final-state_part_in_r²SCAN_eV": -2.84}], "in_r²SCAN": {"bader_charge_without_and_with_the_hole_e": [-0.48, -1.26], "species'_gain_of_bader_electrons_with_the_hole": 0.63, "correction_for_the_hole's_images_already_included_eV": -0.03}}, {"line": "Cl 2p3/2", "atom": "Cl3", "which_is": "Cl in CH3AlCl, bonded to Al", "atoms_like_it_with_itself": 1, "bond_lengths_ang": {"Al": [2.11]}, "height_over_the_clean_face's_outermost_heavy_atom_ang": 2.6, "binding_energy_eV": {"r²SCAN": 198.41, "RPBE": 198.5, "PBEsol": 198.46}, "shifts": [{"from": "free AlMe2Cl's Cl bonded to Al", "eV": {"r²SCAN": -1.23, "RPBE": -1.32, "PBEsol": -1.17}, "initial-state_part_in_r²SCAN_eV": 0.63, "final-state_part_in_r²SCAN_eV": -1.86}], "in_r²SCAN": {"bader_charge_without_and_with_the_hole_e": [-0.8, -0.02], "species'_gain_of_bader_electrons_with_the_hole": 0.45, "correction_for_the_hole's_images_already_included_eV": -0.19}}, {"line": "C 1s", "atom": "C4", "which_is": "C in CH3, bonded to 3 H, and to O of the surface", "atoms_like_it_with_itself": 1, "bond_lengths_ang": {"H": [1.09, 1.09, 1.1], "surface O": [1.43]}, "height_over_the_clean_face's_outermost_heavy_atom_ang": 1.7, "binding_energy_eV": {"r²SCAN": 285.44, "RPBE": 285.45, "PBEsol": 285.38}, "shifts": [{"from": "free AlMe2Cl's C bonded to 3 H and Al", "eV": {"r²SCAN": 1.24, "RPBE": 1.04, "PBEsol": 1.11}, "initial-state_part_in_r²SCAN_eV": 3.01, "final-state_part_in_r²SCAN_eV": -1.77}], "in_r²SCAN": {"bader_charge_without_and_with_the_hole_e": [0.43, -0.61], "species'_gain_of_bader_electrons_with_the_hole": 0.82, "correction_for_the_hole's_images_already_included_eV": -0.08}}, {"line": "Ir 4f7/2", "atom": "Ir5", "which_is": "surface Ir bonded to 9 Ir, and to C and Al of the species", "atoms_like_it_with_itself": 1, "bond_lengths_ang": {"Ir": "2.72 to 2.82", "species C": [2.18], "species Al": [2.62]}, "height_over_the_clean_face's_outermost_heavy_atom_ang": -1.1, "binding_energy_eV": {"r²SCAN": 60.45, "RPBE": 60.45, "PBEsol": 60.45}, "shifts": [{"from": "the substrate's own line", "eV": {"r²SCAN": -0.36, "RPBE": -0.35, "PBEsol": -0.36}, "initial-state_part_in_r²SCAN_eV": -0.54, "final-state_part_in_r²SCAN_eV": 0.18}], "in_r²SCAN": {"bader_charge_without_and_with_the_hole_e": [-0.12, -0.25], "correction_for_the_hole's_images_already_included_eV": 0.0}}, {"line": "O 1s", "atom": "O6", "which_is": "surface O bonded to Ir, and to C and Al of the species", "atoms_like_it_with_itself": 1, "bond_lengths_ang": {"Ir": [2.15], "species C": [1.43], "species Al": [1.78]}, "height_over_the_clean_face's_outermost_heavy_atom_ang": 0.9, "binding_energy_eV": {"r²SCAN": 531.17, "RPBE": 531.2, "PBEsol": 531.35}, "in_r²SCAN": {"bader_charge_without_and_with_the_hole_e": [-1.26, -0.79], "correction_for_the_hole's_images_already_included_eV": -0.03}}, {"line": "Ir 4f7/2", "atom": "Ir7", "which_is": "surface Ir bonded to 9 Ir, and to Al of the species", "atoms_like_it_with_itself": 1, "bond_lengths_ang": {"Ir": "2.63 to 2.81", "species Al": [2.45]}, "height_over_the_clean_face's_outermost_heavy_atom_ang": -1.3, "binding_energy_eV": {"r²SCAN": 60.43, "RPBE": 60.43, "PBEsol": 60.43}, "shifts": [{"from": "the substrate's own line", "eV": {"r²SCAN": -0.38, "RPBE": -0.38, "PBEsol": -0.38}, "initial-state_part_in_r²SCAN_eV": -0.49, "final-state_part_in_r²SCAN_eV": 0.11}], "in_r²SCAN": {"bader_charge_without_and_with_the_hole_e": [-0.54, -0.65], "correction_for_the_hole's_images_already_included_eV": 0.0}}], "agreement_of_the_functionals": {"shifts_whose_sign_they_agree_on": 6, "shifts_whose_sign_they_disagree_on": 0, "their_mean_span": "0.11 eV, or 13% of the shifts' mean size"}, "clean_face's_top_atoms'_binding_energies_in_r²SCAN_eV": ["O bonded to 3 Ir, 0.0 Å deep: 530.22", "Ir bonded to O and 9 Ir, 1.2 Å deep: 60.71", "Ir bonded to 9 Ir, 1.3 Å deep: 60.08", "Ir bonded to 12 Ir, 3.4 Å deep: 60.88"], "structure": {"about": "In Å, with z along the outward normal. The atoms with lines are numbered, and the rest of the species and the slab's nearest atoms follow.", "cell_ang": [[10.844, 0.0, 0.0], [-5.422, 9.391, 0.0], [0.0, 0.0, 21.0]], "atoms": ["Al1 0.00 0.00 0.00", "C2 1.65 -1.39 0.20", "Cl3 0.11 1.15 1.77", "C4 -2.56 -1.14 0.87", "Ir5 1.31 -1.18 -1.94", "O6 -1.39 -1.12 0.06", "Ir7 -0.06 1.22 -2.13", "H -3.24 -0.32 0.59", "H -2.26 -1.02 1.91", "H -3.07 -2.10 0.74", "H 0.82 -1.68 0.87", "H 2.24 -0.59 0.65", "H 2.27 -2.28 0.26", "Ir -1.46 -1.21 -2.09", "O 1.31 -4.32 -0.83", "O 4.03 0.38 -0.84", "Ir -1.41 3.48 -2.15", "Ir 1.30 3.48 -2.07", "Ir -1.41 1.95 -4.32", "Ir 2.62 1.21 -2.07", "Ir 1.32 1.96 -4.31", "Ir -0.04 -0.39 -4.27", "Ir 2.70 -3.52 -2.09", "Ir 4.02 -1.23 -2.09", "Ir -2.79 1.20 -2.15", "Ir -0.09 -3.53 -2.08", "Ir 1.29 -2.72 -4.29", "Ir 2.64 -0.40 -4.30", "O -4.14 -4.30 -0.82", "Ir -4.11 -1.16 -2.15", "Ir -2.74 -3.53 -2.09"]}, "run_times": ["the ground state of a slab in VASP, in PBEsol and then RPBE and then r²SCAN (78 atoms): 3,143 s on 16 vCPUs (Intel Xeon).", "a core hole of a slab in VASP, in PBEsol and then RPBE and then r²SCAN, 7 runs (78 atoms): 1,463 to 2,684 s each on 16 vCPUs (AMD EPYC)."]}